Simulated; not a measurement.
{"formula": "Sr2In2O5", "space_group": "Ima2", "property": "point defect", "of": {"defect": "La on Sr's site"}, "method": {"name": "HSE06 supercell at one k-point, with the atoms held where r²SCAN left them after a search in PBEsol, and corrected for its size", "program": "VASP 6.6.1, with our DFT code for the band gap and the permittivities, and pydefect 0.10.1 for the correction", "known_error": "Twenty donors' levels were 0.13 eV from measured ones on average, but the eight deeper than 0.1 eV were 0.3 off and the worst 1.2."}, "notes": ["Charges from +1 to −1 were calculated, in a supercell of 90 atoms whose images lie 12.2 Å apart. There, at one mean-value k-point, away from Γ, VASP relaxed eight defect structures with PBEsol, and then, with r²SCAN, the best at each charge that the defect held. A relaxation stops, often at its first step in the second functional, once it is predicted to gain under 4 meV more in the first or 8 meV in the second, and that gain is counted. One that runs out of steps may have up to 50 meV left. The size correction (after Kumagai and Oba) uses a static permittivity of 11.4 to 15.8 by axis.", "Only the nearest neighbours are listed, so longer bonds may be left out.", "A shallow level's depth isn't the hybrid's own, since the model takes its mass and permittivity from the study in r²SCAN.", "The remaining notes are on the crystal's structure and ground state.", "The gap of an oxide of Zn, Cd, In or tetravalent Sn in r²SCAN is often half the real one."], "caution": "Some of these results are doubtful; see the notes after them.", "structure": {"cell": {"a": 15.862, "b": 6.066, "c": 5.837}, "sites": [["Sr", "8c", 0.107, 0.025, 0], ["In", "4a", 0, 0, 0.4866], ["In", "4b", 0.25, 0.5634, 0.028], ["O", "4b", 0.25, 0.6178, 0.3858], ["O", "8c", 0.0161, 0.7442, 0.2403], ["O", "8c", 0.1385, 0.0782, 0.4436]], "relaxed_in": "r²SCAN", "starting_structure": "a measured one from the Crystallography Open Database"}, "values": {"host_band_gap_eV": 2.3, "stable_charges": [1, 0], "transition_levels": [{"charges": "+1/0", "above_valence_band_eV": 2.28, "below_conduction_band_eV": 0.03, "kind": "shallow donor"}]}, "ground_state": {"method": "r²SCAN", "program": "our DFT code", "energy_above_hull_meV_per_atom": 46, "magnetic_order": "none"}, "notes_on_the_results": {"notes": ["VASP then ran HSE06 on two of the defect's structures and on the perfect cell, with the atoms held. Those are the states that were stable in r²SCAN or might become so, and the hybrid hasn't tested any other charge. The valence-band top is the perfect cell's highest level, moved by r²SCAN's step from its k-point to the true top, and the gap of 2.3 eV is HSE06's by our DFT code.", "As the Fermi level rises through the gap, the defect's charge goes from +1 to 0. (+1/0) is shallow: no deeper state of its electron was found, and a hydrogen-like model with a calculated band mass of 0.33 free-electron masses binds it by roughly 0.027 eV. No negative state was found to be stable in the gap.", "Counting from the valence-band top, the study from r²SCAN's energies, in the same gap, has (+1/0) shallow, about 0.027 eV from the conduction-band bottom by a hydrogen-like model.", "At a charge of +1, it has 7 O at 2.41 to 2.66 Å, where Sr had 7 O at 2.48 to 2.81 Å.", "In HSE06 some of the charge is in a band at a charge of 0, so that state is left out.", "Where La has a partly filled d or f shell, its levels are less sure, since its structures and spins are r²SCAN's, and a hybrid too can misplace such a shell. At a charge of −1 the extra electrons spread widely from each of the search's usual starting structures that settled in PBEsol, whose conduction band lies too low. So four distorted starting structures were relaxed again at a k-point where that band lies 0.41 eV higher. None gave a settled structure with those electrons localised in the gap. A DX centre isn't ruled out.", "These further numbers aren't settled. A state at a charge of 0 isn't counted, since some of the charge is in a band. If it is counted, then by HSE06's own states, at +1 and 0, (+1/0) lies 0.41 eV inside the conduction band. The energy of so spread an electron depends on the cell. At its one k-point, the perfect crystal's lowest empty level lies 0.63 eV above the conduction-band bottom, and the electron gains up to 0.09 eV by exchange with itself."]}, "run_times": {"this_property": ["Our DFT code, r²SCAN single point (18 atoms, 32 k-points): 14 s on 4 vCPUs (Intel Xeon 6975P-C).", "Our DFT code, HSE06 single point (18 atoms, 64 k-points): 2.0 min on 16 vCPUs (AMD EPYC).", "Our DFT code, r²SCAN single point with band energies (18 atoms, 64 k-points, bands at 4 k-points): 25 s on 4 vCPUs (Intel Xeon).", "Our DFT code, r²SCAN DFPT Γ-point phonons, permittivity and Born charges with their ground state (18 atoms, 120 k-points, further k-points of its own for the field's response): 1.8 min on 16 vCPUs (AMD EPYC).", "pydefect, finite-size charge corrections, 8 runs: 2 to 3 s each on 4 vCPUs, summing to 17 s.", "Its runs, timed or not, include those on the perfect crystal, and the semilocal search for the defect's structures."]}}